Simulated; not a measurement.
{"formula": "Pd2Au2Sn", "space_group": "Imma", "property": "electric field gradients and quadrupole couplings", "method": {"name": "r²SCAN", "program": "our DFT code", "known_error": "These runs use's own PAW data, which differ from the ground state's."}, "notes": ["The gradients are for atoms at rest. Vzz is the tensor's principal value of largest size. A coupling is the size of eQVzz/h, for the isotope's tabulated quadrupole moment Q (Stone, IAEA, INDC(NDS)-0833, 2021). A site's number counts its element's sites in the structure's order.", "Spin–orbit coupling is left out, which can move the gradients at and beside Au and Sn. In our tests it moved some heavy elements' by next to nothing, and Bi's in Bi₂Se₃ by over half."], "caution": "Some of these results are doubtful; see the notes after them.", "structure": {"cell": {"a": 4.572, "b": 5.783, "c": 13.331}, "sites": [["Pd", "8h", 0, 0.0021, 0.1856], ["Au", "4e", 0, 0.25, -0.0003], ["Au", "4e", 0, 0.25, 0.6255], ["Sn", "4e", 0, 0.25, 0.3692]], "relaxed_in": "r²SCAN", "starting_structure": "a calculated one from the Alexandria database"}, "values": {"sites": {"Pd": {"Vzz_1e21_V_per_m2": -1.45, "asymmetry": 0.69, "isotope": "105Pd", "quadrupole_coupling_size_MHz": 23.2, "highest_NQR_line_MHz": 6.46}, "Au1": {"Vzz_1e21_V_per_m2": -14.3, "asymmetry": 0.75, "Vzz_axis": "along c", "isotope": "197Au", "quadrupole_coupling_size_MHz": 189, "highest_NQR_line_MHz": 103}, "Au2": {"Vzz_1e21_V_per_m2": -15.1, "asymmetry": 0.17, "Vzz_axis": "along a", "isotope": "197Au", "quadrupole_coupling_size_MHz": 200, "highest_NQR_line_MHz": 101}, "Sn": {"Vzz_1e21_V_per_m2": -8.93, "asymmetry": 0.58}}}, "ground_state": {"method": "r²SCAN", "program": "our DFT code", "energy_above_hull_meV_per_atom": 66, "magnetic_order": "none"}, "notes_on_the_results": {"notes": ["By Löwdin's projections in our DFT code, Au1's d orbitals hold 9.72 electrons, and dxy + dx²−y² − (dxz + dyz)/2 − dz² is +0.01, with z along the axis of Vzz; Au2's d orbitals hold 9.72 electrons, and dxy + dx²−y² − (dxz + dyz)/2 − dz² is −0.01, with z along the axis of Vzz. These counts move charge from anions to cations, so they compare only between sites with like neighbours, and to about 0.03 electron. A positive imbalance makes Vzz more positive, but uneven p orbitals, which aren't counted, often outweigh it.", "The gradient at Pd is what is left of large parts that cancel. In our repeats of gradients over 0.3 × 10²¹ V/m² that passed our other checks, our DFT code's and VASP's sizes differed by over a quarter at 3 of 36 sites of Pd.", "The gradient at Au1 and Au2 is less sure than the known error says. Those of linear gold(I) were 11 to 38% too small, and those of square-planar gold(III) up to 1.9 mm/s off, most of all where the measured one is near zero.", "At Pd and Sn, a coarser mesh of k-points may change the gradient by up to a quarter, or by 0.04 × 10²¹ V/m² where it is small."]}, "run_times": {"this_property": ["Our DFT code, r²SCAN single point with electric field gradients (10 atoms, 2,592 k-points): 56 s on 16 vCPUs (Intel Xeon).", "Our DFT code, r²SCAN single point with electric field gradients on a coarser k-mesh as a check (10 atoms, 1,125 k-points): 79 s on 4 vCPUs (Intel Xeon).", "Our DFT code, r²SCAN single point (10 atoms, 540 k-points): 45 s on 4 vCPUs (AMD EPYC).", "Together these used 23 vCPU-minutes."]}}